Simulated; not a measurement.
{"formula": "C6H8Ag2N4O6S", "space_group": "P-1", "property": "surface energy and band edges", "of": {"face": "(1 -1 1)", "termination": "Ag (out of AgC2HSO), with HN (out of HNO) at 0.36 Å, O at 0.62 Å, CN at 0.74 Å, O (out of HNO) at 1.29 Å, C2HSO (out of AgC2HSO) at 1.50 Å and 2 H at 1.78 Å beneath it as cut"}, "method": {"name": "r²SCAN+rVV10 on a slab, with HSE06 for the band edges that are marked so", "program": "dft", "known_error": "In our tests on ten faces, ionisation energies were on average 0.4 eV off in HSE06 and 0.8 in r²SCAN, and up to 1.1 and 1.7 too low (MgO), and seven faces' affinities 0.3 and 0.4 eV off on average, and up to 0.9 and 1.2; the surface energy is untested."}, "notes": ["The band edges are the crystal's own, and leave out the face's states in the gap.", "Layers, chains or molecules can stay where the learned potential left them, with forces under the limit, so the outer atoms' moves are unsure.", "The cut isn't flat, but goes round some atoms.", "The slab is bare and stoichiometric. A learned potential (PET-OMat) chose its cut and starting positions, from which r²SCAN+rVV10 relaxed it, with its middle held. A reconstruction may have been missed.", "The remaining notes are on the crystal's structure and ground state.", "r²SCAN+rVV10 puts Cu's and Ag's filled d levels too high, so such a compound's gap is typically 0.6 to 1.1 eV too narrow, and can close."], "structure": {"cell": {"a": 8.092, "b": 8.686, "c": 8.888, "alpha": 87.03, "beta": 74.15, "gamma": 66.77}, "sites": [["Ag", "2i", 0.0693, 0.205, 0.4467], ["Ag", "2i", 0.2628, 0.4594, 0.3817], ["C", "2i", 0.1247, 0.1968, 0.792], ["C", "2i", 0.1408, 0.1877, 0.0696], ["C", "2i", 0.1647, 0.2518, 0.9192], ["C", "2i", 0.2239, 0.3837, 0.8973], ["C", "2i", 0.2399, 0.4529, 0.7496], ["C", "2i", 0.2583, 0.4423, 0.026], ["O", "2i", 0.1174, 0.9404, 0.3293], ["O", "2i", 0.235, 0.8119, 0.9276], ["O", "2i", 0.2798, 0.7041, 0.4673], ["O", "2i", 0.3804, 0.699, 0.1833], ["O", "2i", 0.4315, 0.8855, 0.3454], ["O", "2i", 0.4783, 0.8416, 0.6512], ["N", "2i", 0.1375, 0.2697, 0.6588], ["N", "2i", 0.1682, 0.252, 0.1862], ["N", "2i", 0.1953, 0.3991, 0.6377], ["N", "2i", 0.2279, 0.3809, 0.1636], ["H", "2i", 0.0758, 0.0963, 0.8], ["H", "2i", 0.0954, 0.0853, 0.0952], ["H", "2i", 0.298, 0.7873, 0.0105], ["H", "2i", 0.2858, 0.5555, 0.7234], ["H", "2i", 0.306, 0.5436, 1.0168], ["H", "2i", 0.3248, 0.8207, 0.8319], ["H", "2i", 0.4473, 0.8532, 0.5511], ["H", "2i", 0.4764, 0.0704, 0.3426], ["S", "2i", 0.3021, 0.8086, 0.3293]], "relaxed_in": "r²SCAN+rVV10", "starting_structure": "a measured one from the Crystallography Open Database", "slab": {"atoms": 270, "thickness_A": 21.9, "surface_cell": {"a": 10.26, "b": 12.75, "gamma": 105.8}}}, "values": {"surface_energy_J_per_m2": 0.37, "ionisation_energy_eV": 5.67, "electron_affinity_eV": 4.22, "ionisation_energy_hse06_eV": 6.48, "electron_affinity_hse06_eV": 3.85, "gap_at_face_eV": 1.22, "empty_surface_states_below_conduction_bottom_eV": 0.23, "tensile_surface_stress_averaged_over_directions_N_per_m": 0.0, "outer_atoms_move_out_from_slab_middle_A": {"Ag": -0.4}}, "ground_state": {"method": "r²SCAN+rVV10", "program": "dft", "energy_above_hull_meV_per_atom": 294, "magnetic_order": "none"}, "notes_on_the_results": {"notes": ["The cut breaks 3.2 Ag–N (2.27 to 2.31 Å) and 1.6 Ag–O (2.60 Å) bonds per nm², besides 1.6 Ag–Ag (3.13 Å) contacts and 1.6 H···O (1.87 Å) hydrogen bonds, for the two new faces together.", "The remaining notes are on the crystal's structure and ground state.", "Its volume ends 6% smaller than in the measured structure from which it began. The calculation leaves out thermal and zero-point expansion."]}, "run_times": {"this_property": ["The learned potential PET-OMat, first guess at the structure, which DFT may not use (54 atoms): 35 s on 4 vCPUs (AMD EPYC).", "The learned potential PET-OMat, screening and relaxations of candidate slabs, 6 runs: from 15 s (at most 128 atoms) to 20 min (at most 128 atoms, 8 faces) on 16 vCPUs, summing to 66 min.", "r²SCAN+rVV10 relaxation in a fixed cell, 8 runs (4 k-points, cell with vacuum): from 49 s (162 atoms, 7 steps) to 4.3 min (270 atoms, 9 steps) on 16 vCPUs, summing to 17 min.", "r²SCAN+rVV10 single point, 15 runs: from 11 s (54 atoms, 24 k-points) to 91 s (270 atoms, 4 k-points, cell with vacuum) on 16 vCPUs, summing to 10 min.", "r²SCAN+rVV10 single point with band energies, 6 runs: from 7 s (54 atoms, 18 k-points, bands at 1 k-point) to 2.8 min (162 atoms, 9 k-points, bands at 20 k-points, cell with vacuum) on 16 vCPUs, summing to 11 min.", "HSE06 single point with band energies (54 atoms, 3×3×3 k-mesh, bands at 7 k-points): 62 s on 32 vCPUs (Intel Xeon).", "HSE06 single point, 4 runs (cell with vacuum): from 82 s to 1.7 min (both of those: 162 atoms, 2 k-points) on 16 vCPUs (AMD EPYC), summing to 6.0 min.", "Together these used 30 vCPU-hours.", "These runs were for 4 cuts of its faces together."]}}